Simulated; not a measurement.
{"formula": "BaGa2Ge2O8", "space_group": "P2_1/c", "property": "band gap under pressure", "method": {"name": "r²SCAN, from cells of slightly less and more volume with the shape and atoms relaxed, at 0 K", "program": "dft", "known_error": "In our tests of r²SCAN on nine mostly stiff crystals without moments, the gap's dE/d ln V was on average 1.0 eV from the measured one and its dE/dP 7 meV per GPa, though a soft crystal's error per GPa can be many times that."}, "notes": ["The remaining notes are on the crystal's structure and ground state.", "The gap in r²SCAN is typically 20 to 30% too narrow, by our tests."], "structure": {"cell": {"a": 8.794, "b": 9.954, "c": 9.372, "beta": 90.32}, "sites": [["Ba", "4e", 0.2499, 0.0879, 0.1087], ["Ga", "4e", 0.0712, 0.6919, 0.0615], ["Ga", "4e", 0.4328, 0.0798, 0.7288], ["Ge", "4e", 0.0628, 0.0835, 0.7355], ["Ge", "4e", 0.4386, 0.6961, 0.065], ["O", "4e", 0.006, 0.0771, 0.3027], ["O", "4e", 0.0587, 0.6336, 0.6257], ["O", "4e", 0.0629, 0.1916, 0.5898], ["O", "4e", 0.2447, 0.0879, 0.8137], ["O", "4e", 0.2609, 0.6433, 0.0065], ["O", "4e", 0.4297, 0.1906, 0.5746], ["O", "4e", 0.4411, 0.6363, 0.624], ["O", "4e", 0.4928, 0.0896, 0.2992]], "relaxed_in": "r²SCAN", "starting_structure": "a measured one from the Crystallography Open Database"}, "values": {"gap_slope_with_pressure_meV_per_GPa": 31.7, "gap_slope_with_log_volume_eV": -1.95, "least_direct_gap_slope_with_log_volume_eV": -1.95, "hydrostatic_bulk_modulus_GPa": 61.5}, "ground_state": {"method": "r²SCAN", "program": "dft", "energy_above_hull_meV_per_atom": 0, "band_gap_eV": 4.12, "magnetic_order": "none"}, "notes_on_the_results": {"notes": ["With 2% less and more volume (steps of 0.02 in ln V), and the shape and atoms relaxed, the pressure changes by +1.18 and −1.28 GPa, which is a bulk modulus of 61.5 GPa. Each 1% of volume changes a by 0.09%, b by 0.28% and c by 0.63%, and the angles too.", "The r²SCAN gap changes by +38 meV when squeezed and by −40 meV when stretched, so dE/d ln V is −1.95 eV and dE/dP is 31.7 meV per GPa.", "The gap stays direct, so the least direct gap has nearly the same slope.", "The remaining notes are on the crystal's structure and ground state.", "An estimate puts this formula's other structure higher. It rests on a stored DFT result in the DFT code's r²SCAN+rVV10, shifted by a fit to the scale of the DFT code's r²SCAN. Only the shift depends on a structure that a learned potential relaxed."]}, "run_times": {"this_property": ["r²SCAN relaxation in a fixed cell, 9 runs (52 atoms, 54 k-points): from 42 s (4 steps) to 85 s (5 steps) on 16 vCPUs (AMD EPYC), summing to 9.4 min.", "r²SCAN single point with band energies, 3 runs (52 atoms, 16 k-points): from 22 s (bands at 22 k-points) to 54 s (bands at 56 k-points) on 16 vCPUs (AMD EPYC), summing to 1.7 min.", "Together these used 3.0 vCPU-hours."]}}